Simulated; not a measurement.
{"formula": "CrMnP2", "space_group": "Pmc2_1", "property": "orbital make-up of the electronic states", "method": {"name": "r²SCAN, with Löwdin's projections of the states", "program": "our DFT code", "known_error": "In our tests on 61 crystals, our DFT code and VASP agreed within 0.05 eV on a centre and 1 point on a share nine times in ten, but another choice of orbitals often changes a share by 10 to 60% of itself, and typically moves a centre by 0.1 eV, or by 0.3 for an early metal's d and 0.7 for a metal's p."}, "notes": ["Our DFT code projects the states on free atoms' orbitals, made orthogonal by Löwdin's method, and our own script averages over energy, so counts and shares are approximate.", "A shell's centre is the mean energy of the middle 80% of its filled states, over all its element's atoms, and its marks are the means around their 10% and 90% points. Its count includes its share of the bonds, so a formally empty shell has one too.", "Energies are from the Fermi level, and states are counted down to −12 eV, or −17 for Cr 3d and P 3p. A shell may have gaps between its marks, so its centre is a mean and needn't be a level. Weight in a distant band can pull a mark far out, and the centre too.", "Densities of states are of both spins, and are converged to about 5%, except beside narrow peaks and in dips. Those at the Fermi level are averaged over about 0.1 eV, so beside a steep edge they take in its tail.", "The rest of the states lies in shells that aren't named, such as most elements' outer s, or in no orbital, as between the atoms. Most metals' empty p shells aren't projected on, so their neighbours' counts and shares take in part of that weight.", "The remaining notes are on the crystal's structure and ground state.", "r²SCAN puts the magnetic metals Cr, Fe and Co too low in energy beside many of their compounds, so one that has been made can seem unstable, most of all where that element is among its competing phases.", "r²SCAN can give a metal moments that are too large, or that the real one lacks, and can choose the wrong order."], "values": {"filled_shells": {"Cr 3d": {"electrons_per_atom": 5.1, "centre_eV": -2.62, "lower_mark_eV": -5.9, "upper_mark_eV": -0.8}, "Mn 3d": {"electrons_per_atom": 5.7, "centre_eV": -3.08, "lower_mark_eV": -5.2, "upper_mark_eV": -0.9}, "P 3p": {"electrons_per_atom": 3.8, "centre_eV": -4.13, "lower_mark_eV": -6.6, "upper_mark_eV": -1.5}}, "states_at_the_fermi_level_per_eV_per_atom": 0.46, "mean_states_per_eV_per_atom_in_ranges_from_the_fermi_level": {"−1.5 to 0 eV": 0.52, "−0.3 to 0 eV": 0.48, "0 to 0.3 eV": 0.48, "0 to 1.5 eV": 0.58}, "shares_at_the_fermi_level_percent": {"Mn 3d": 41, "Cr 3d": 28, "P 3p": 22, "the rest": 8}, "states_at_the_fermi_level_per_eV_per_atom_of_its_element": {"Cr 3d": 0.52, "Mn 3d": 0.75, "P 3p": 0.21}}, "structure": {"cell": {"a": 3.448, "b": 5.999, "c": 5.415}, "sites": [["Cr", "2a", 0, 0.037, 0], ["Mn", "2b", 0.5, 0.4525, 0.0216], ["P", "2a", 0, 0.3277, 0.3032], ["P", "2b", 0.5, 0.1755, 0.7117]], "relaxed_in": "r²SCAN", "starting_structure": "a calculated one from the Materials Project"}, "ground_state": {"method": "r²SCAN", "program": "our DFT code", "energy_above_hull_meV_per_atom": 23, "magnetic_order": "antiferromagnetic"}, "notes_on_the_results": {"notes": ["Within 1.5 eV of the Fermi level the density of states, per eV and atom and averaged over about 0.1 eV, is highest (0.99) at +0.85 eV. It stays above half of that from +0.53 to +1.13 eV. Within 1.5 eV of the Fermi level it is lowest (0.28) at +1.25 eV.", "The remaining notes are on the crystal's structure and ground state.", "Another structure of this formula, one from the Materials Project in space group Pmc2_1 too, with much the same sites, lies 17 meV per atom below the crystal."]}, "run_times": {"this_property": ["Our DFT code, r²SCAN single point with density of states (8 atoms, 420 k-points, 2,508-point k-mesh for the density of states, spin-polarised): 67 s on 16 vCPUs (AMD EPYC)."]}}